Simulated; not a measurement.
{"formula": "ZnBeTe2", "space_group": "Cm", "property": "second-order optical susceptibility", "method": {"name": "r²SCAN perturbation theory to third order, for the electrons at low frequency with the ions held, on the structure from r²SCAN+rVV10", "program": "The DFT code, with our own scripts for the figures over directions", "known_error": "In our tests on 17 crystals with gaps over 1.5 eV in r²SCAN, a main entry was typically 15% from the one measured with infrared light and at worst 3 times it, in NaNO₂, and small entries were far rougher."}, "notes": ["The response has local fields but no excitons, and keeps r²SCAN's own gap, which is about 2.4 eV on its k-mesh, though a mesh can miss the band edges.", "d is half of χ⁽²⁾, in Voigt's notation with x along a, y along b and z normal to both. Symmetry, and Kleinman's at low frequency, gives the entries that aren't listed, and all change sign in the inverted crystal.", "A powder's d is Kurtz and Perry's root mean square over orientations, which ignores phase matching. The largest d is a size, without its sign.", "Miller's ratio is the powder's d over the cube of the mean linear susceptibility.", "The values leave out spin–orbit coupling.", "The remaining notes are on the crystal's structure and ground state.", "The gap in r²SCAN+rVV10 is typically 20 to 30% too narrow, by our tests.", "With spin–orbit coupling a gap in r²SCAN+rVV10 is usually too narrow, so it needn't be nearer the real one than the gap without."], "values": {"powder_d_pm_per_V": 20.9, "largest_d_with_pump_and_harmonic_polarised_alike_pm_per_V": 30.4, "light_polarised_for_that_d": "at θ = 30° from z and φ = 180° from x", "d_pm_per_V": {"d11": 25.2, "d32": -21.7, "d13": -16.1, "d33": 13.2, "d31": 10.6, "d12": -10.4}, "refractive_indices_for_light_polarised": {"at θ = 81° from z and φ = 0° from x": 2.706, "along b": 2.709, "at θ = 9° from z and φ = 180° from x": 2.731}, "miller_ratio_pm_per_V": 0.081}, "structure": {"cell": {"a": 13.708, "b": 4.135, "c": 7.194, "beta": 99.76}, "sites": [["Zn", "2a", 0, 0, 0], ["Zn", "2a", 0.2452, 0, 0.7389], ["Be", "2a", 0.4945, 0, 0.4875], ["Be", "2a", 0.7491, 0, 0.249], ["Te", "2a", 0.1941, 0, 0.074], ["Te", "2a", 0.439, 0, 0.7916], ["Te", "2a", 0.6757, 0, 0.5368], ["Te", "2a", 0.9306, 0, 0.3193]], "relaxed_in": "r²SCAN+rVV10", "starting_structure": "a calculated one from the Alexandria database"}, "ground_state": {"method": "r²SCAN+rVV10", "program": "dft", "energy_above_hull_meV_per_atom": 12, "magnetic_order": "none"}, "run_times": {"this_property": ["r²SCAN DFPT Raman tensors and χ⁽²⁾ with their ground state (8 atoms, 144 k-points, 600-point k-mesh for the density and further k-points of its own for the field's response): 8.4 min on 16 vCPUs (AMD EPYC)."]}}